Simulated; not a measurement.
{"formula": "SrCaAu4In2", "space_group": "R-3m", "property": "plasma frequency and Fermi velocity", "method": {"name": "r²SCAN", "program": "The DFT code and BoltzTraP2 26.3.1", "known_error": "In our tests on 28 metals, its plasma frequencies missed the measured ones by 13% in the median and were mostly too high, most of all in the magnets Fe and FeSn, at 1.7 and 2.6 times the measured."}, "notes": ["BoltzTraP2 interpolated the bands from 968 irreducible k-points. The sums over the Fermi surface are at 300 K, without spin–orbit coupling. The plasma frequency is Drude's, unscreened. All electrons are taken to have one mean free path λ, which isn't calculated. Correlations that make electrons heavier are left out."], "caution": "The crystal's structure or ground state is in some doubt; see the notes after the results.", "structure": {"cell": {"a": 4.763, "c": 29.044}, "sites": [["Sr", "3a", 0, 0, 0], ["Ca", "3b", 0, 0, 0.5], ["Au", "6c", 0, 0, 0.1131], ["Au", "6c", 0, 0, 0.396], ["In", "6c", 0, 0, 0.2449]], "relaxed_in": "r²SCAN", "starting_structure": "a calculated one from the Alexandria database"}, "values": {"plasma_frequency_eV": 6.15, "rms_fermi_velocity_1e5_m_per_s": 9.21, "resistivity_times_mean_free_path_1e-16_ohm_m2": 12.6, "lowest_plasma_frequency_eV": 4.31, "highest_plasma_frequency_eV": 6.88, "resistivity_times_mean_free_path_along_best_axis_1e-16_ohm_m2": 10.5, "resistivity_times_mean_free_path_along_worst_axis_1e-16_ohm_m2": 20.9}, "ground_state": {"method": "r²SCAN", "program": "dft", "energy_above_hull_meV_per_atom": 63, "magnetic_order": "none"}, "notes_on_the_results": {"notes": ["The plasma frequency is 6.88 eV in the ab plane and 4.31 along c, with a root mean square of 6.15. On their own k-mesh, these sums have 0.41 states per eV and atom at the Fermi level.", "The resistivity times λ is 10.5 × 10⁻¹⁶ Ω m² in the ab plane and 20.9 along c, with a harmonic mean of 12.6.", "The remaining notes are on the crystal's structure and ground state.", "The crystal's relaxation moved far from the starting structure."]}, "run_times": {"this_property": ["r²SCAN single point with band energies (8 atoms, 256 k-points, bands at 50 k-points): 18 s on 4 vCPUs (AMD EPYC).", "r²SCAN single point with band energies, 6 runs (8 atoms, 256 k-points): from 6 s (bands at 132 k-points) to 22 s (bands at 968 k-points) on 16 vCPUs (AMD EPYC), summing to 77 s.", "BoltzTraP2, band interpolation and Boltzmann transport, 4 runs (8 atoms): from 12 s (6 bands, 50 irreducible k-points) to 23 s (6 bands, 968 irreducible k-points) on 4 vCPUs (AMD EPYC), summing to 63 s.", "Together these used 26 vCPU-minutes."]}}